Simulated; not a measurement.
{"step": "Ga–F + H₂O → Ga–OH + HF", "site": "a dangling bond on Ga, backed by two As and one O", "place": "0.5 Å into the In₀.₅Ga₀.₅As from interface 2, the lower cation-terminated (001) face of In₀.₅Ga₀.₅As under Al₂O₃", "stack": "Al₂O₃ on cation-terminated In₀.₅Ga₀.₅As(001)", "series": ["water at one passivated site (at H122, a dangling bond on Ga, backed by two As and one O) in a stack of Al₂O₃ on cation-terminated In₀.₅Ga₀.₅As(001), by the passivant"], "model": "The clean cell has 262 atoms and is 11.8 × 11.7 Å in the plane. It repeats 19 Å of In₀.₅Ga₀.₅As and 13 Å of amorphous Al₂O₃, with no vacuum. The cell is a periodic stack of 19 Å of In₀.₅Ga₀.₅As(001), at its own r²SCAN lattice in the plane, and 13 Å of amorphous Al₂O₃, of about 3.2 g/cm³. The alloy is ordered, with In and Ga in alternate planes that are normal to the interface. The channel's two faces have 19 In–O, 14 Ga–O and 2 Ga–H bonds. The film has just enough oxygen to close every shell. The learned potentials NEP89 and PET-MAD melted the film and cooled it over about 140 ps, with restraints that kept the faces' chosen bonds, the layers and a small dipole, and kept it from crystallising. It was chosen from several such quenches for a clean gap and a weak field in the channel, in r²SCAN. r²SCAN made and undid 12 defects in it, to let it settle, and relaxed its atoms and its period. A real interface has many local structures, and this is only one model. The disorder of so small a cell leaves a built-in field of about 0.5 V/nm in the film, in HSE06, which shifts its levels with depth.", "method": "Plane-wave PAW DFT in our DFT code, with waves that fade out about a cutoff of 510 eV and end at 561, the one k-point (¼, ¼, ¼) and 0.01 eV of Gaussian smearing. A model of springs sketched routes for this step, with its possible partners and the sides from which they meet. PET-MAD and another learned potential followed those, and proposed 4 routes. The meta-GGA r²SCAN took a single point at each one's top, and relaxed the ends of each, with all atoms free in a fixed lattice. It ran a climbing-image nudged elastic band of five inner images on 1 of them. The screened hybrid HSE06 then relaxed that route's ends and band again. The values in the double range-separated hybrid HISS are single points on HSE06's structures. The values in r²SCAN+rVV10 and the GGA RPBE are single points on r²SCAN's structures. The periodic images of each stage's fitted dipole are removed by this study's own model of layered dielectrics. Every functional's start, top and end were solved with a search for lower electronic states. This is one step at one site of one model, and another mechanism can be lower. The energies have no vibrations, tunnelling or temperature.", "known_errors": "Against 10 measured activation energies of H₂'s reaction with dangling bonds and of the H's loss, with zero-point terms, HSE06 was 0.35 eV off on average (16% of their size). That missed our marks, but beat predicting no change between like cases. The others' mean misses were: HISS 0.36 eV (17%), r²SCAN 0.39 eV (18%). At the Si and Ge of a channel, its barriers counted from H₂ in the gas were on average 0.33 eV too low (21%), and its energies to free an H atom 0.48 eV too high (18%). Some of the measured barriers count from H₂ dissolved in the oxide, which could move that first error by 0.1 eV (6%) either way. Those are all in Si, SiGe, SiC or SiO₂, and no other material's, passivant's or step's energy was checked. In 162 cases drawn at random, a wider search from another seed found a top over 0.1 eV lower in r²SCAN for 11, by up to 1.05 eV (65% of its barrier). In 124 cases, VASP's r²SCAN barrier on the same structures differed by 0.01 eV on average (0.9%). A site alone was relaxed once from the clean stack's structure, with no search for lower forms. ", "notes": ["In HSE06 and r²SCAN the program warned that an end may lie above its minimum, which would make the barrier from it too low.", "In HSE06 the path from the start has to climb at least 0.82 eV out of a well past the top, which is more than its barrier. So no rate is given that way.", "In HSE06 the path passes a well of at least 0.82 eV, so it is more than one step, and only one of its tops was climbed.", "In HSE06 the path dips at least 0.38 eV under its start on that side of the top, so the barrier from that dip is higher.", "In HSE06 the path dips at least 0.82 eV under its end on that side of the top, so the barrier from that dip is higher.", "In r²SCAN the path passes a well of at least 0.48 eV, so it is more than one step, and only one of its tops was climbed.", "In r²SCAN the path dips at least 0.32 eV under its start on that side of the top, so the barrier from that dip is higher.", "In r²SCAN the path dips at least 0.48 eV under its end on that side of the top, so the barrier from that dip is higher."], "conventions": "The reaction energy is the end's less the start's. Each is this route's own local minimum, with the reactants or the products side by side, and their lowest form can lie well under it. Atoms keep their numbers in the clean stack, but for added ones and the site's own H, which follow those, and z runs across the layers. Each near atom is given in one periodic image, so a bond may cross the cell's edge. An IAO charge is an atom's charge in our DFT code's intrinsic atomic orbitals.", "bonds_in_HSE06": {"broken": ["Ga2–F263", "In5–O264", "O264–H266"], "formed": ["Ga2–O264", "Al258–O264", "F263–H266"]}, "barrier_eV": {"HSE06": 0.49, "HISS": 0.5, "r²SCAN": 0.48, "r²SCAN+rVV10": 0.47, "RPBE": 0.45}, "reverse_barrier_eV": {"HSE06": 0.65, "HISS": 0.69, "r²SCAN": 0.61, "r²SCAN+rVV10": 0.61, "RPBE": 0.57}, "reaction_energy_eV": {"HSE06": -0.17, "HISS": -0.18, "r²SCAN": -0.13, "r²SCAN+rVV10": -0.14, "RPBE": -0.12}, "eV over the neutral passivated site alone and H₂O in the gas": {"start": {"HSE06": 0.4, "HISS": 0.38, "r²SCAN": 0.15, "r²SCAN+rVV10": -0.08, "RPBE": 0.84}, "top": {"HSE06": 0.89, "HISS": 0.88, "r²SCAN": 0.63, "r²SCAN+rVV10": 0.39, "RPBE": 1.29}, "end": {"HSE06": 0.24, "HISS": 0.19, "r²SCAN": 0.02, "r²SCAN+rVV10": -0.22, "RPBE": 0.73}}, "agreement_of_the_functionals": {"spread_of_the_barrier": "0.05 eV, or 10% of HSE06's barrier", "all_give_the_reaction_energy_one_sign": true}, "paths": {"HSE06": {"distance_along_it_angstrom": [0.0, 2.5, 4.46, 7.34, 9.07, 10.06, 12.85], "uncorrected_energy_eV": [0.0, -0.38, -0.02, 0.49, -0.7, -0.99, -0.17], "lengths_angstrom": {"Ga2–F263": [1.8, 1.84, 2.52, 2.99, 2.04, 3.07, 2.92], "Ga2–O264": [3.07, 3.11, 2.63, 1.86, 1.92, 1.9, 1.89], "In5–O264": [2.27, 2.22, 2.49, 3.36, 3.47, 3.53, 3.57], "Al258–O264": [3.03, 3.2, 3.28, 3.02, 1.98, 2.01, 2.01], "F263–H266": [3.09, 1.7, 2.5, 0.95, 1.49, 1.59, 0.95], "O264–H266": [0.97, 0.97, 0.96, 1.93, 2.54, 2.5, 3.92]}}, "r²SCAN": {"distance_along_it_angstrom": [0.0, 2.29, 4.39, 6.99, 8.82, 10.6, 13.7], "uncorrected_energy_eV": [0.0, -0.32, -0.11, 0.48, -0.61, -0.57, -0.13], "lengths_angstrom": {"Ga2–F263": [1.81, 1.85, 3.16, 2.98, 2.03, 2.51, 3.38], "Ga2–O264": [3.07, 3.04, 2.84, 1.87, 2.0, 1.91, 1.9], "In5–O264": [2.27, 2.24, 2.42, 3.28, 2.28, 3.45, 3.5], "Al258–O264": [3.01, 3.23, 3.16, 3.03, 3.06, 2.01, 2.02], "F263–H266": [3.09, 1.66, 2.31, 0.96, 1.61, 1.24, 0.96], "O264–H266": [0.97, 0.98, 0.97, 1.93, 3.24, 2.53, 4.26]}}}, "hydrogen's_vibrations_in_r²SCAN": {"moving_atoms_with_all_others_held": ["H266"], "harmonic_modes_per_cm": {"start": [549, 1070, 3453], "top": ["671i", 1004, 3269], "end": [763, 813, 3181]}, "zero_point_energy_to_add_eV": {"barrier": {"H": -0.049, "D": -0.035}, "reverse_barrier": {"H": -0.03, "D": -0.021}, "reaction_energy": {"H": -0.019, "D": -0.014}}}, "electrons_in_HSE06": {"gap of In₀.₅Ga₀.₅As, eV": 0.52, "start": {"iao_charges": {"F263": -0.53, "O264": -0.65, "H265": 0.38, "H266": 0.36, "Ga2": 0.79}}, "top": {"iao_charges": {"F263": -0.4, "O264": -0.82, "H265": 0.36, "H266": 0.46, "Ga2": 0.69}}, "end": {"iao_charges": {"F263": -0.47, "O264": -0.73, "H265": 0.39, "H266": 0.46, "Ga2": 0.72}}}, "ends_in_HSE06": {"start": [{"atom": "F263", "bonds_angstrom": {"Ga2": 1.804}}, {"atom": "O264", "bonds_angstrom": {"H266": 0.967, "H265": 0.995, "In5": 2.266}, "bond_angles_degrees": [101.4, 106.0, 112.4]}, {"atom": "H265", "bonds_angstrom": {"O264": 0.995}}, {"atom": "H266", "bonds_angstrom": {"O264": 0.967}}, {"atom": "Ga2", "bonds_angstrom": {"F263": 1.804, "O118": 1.85, "As10": 2.542, "As9": 2.564}, "bond_angles_degrees": [84.4, 96.8, 106.8, 107.5, 132.9, 134.2]}], "end": [{"atom": "F263", "bonds_angstrom": {"H266": 0.947}}, {"atom": "O264", "bonds_angstrom": {"H265": 0.959, "Ga2": 1.889, "Al258": 2.012}, "bond_angles_degrees": [107.3, 115.2, 120.8]}, {"atom": "H265", "bonds_angstrom": {"O264": 0.959}}, {"atom": "H266", "bonds_angstrom": {"F263": 0.947}}, {"atom": "Ga2", "bonds_angstrom": {"O118": 1.844, "O264": 1.889, "As9": 2.461, "As10": 2.552}, "bond_angles_degrees": [98.2, 100.5, 101.3, 111.7, 117.3, 125.6]}]}, "near_atoms_in_HSE06_angstrom": {"start": {"H266": [-0.05, -3.05, 2.17], "F263": [0.19, -0.4, 0.61], "O264": [0.63, -3.02, 1.48], "O249": [-0.92, -0.89, -1.72], "H265": [0.31, -3.63, 0.76], "Ga2": [-0.99, -0.46, 1.97], "Al142": [0.88, -0.99, -2.05], "O153": [2.33, -0.06, -1.37], "Al206": [1.63, 1.65, -1.65], "O118": [-2.63, 0.09, 1.31], "O262": [0.91, -2.57, -1.34], "Al148": [-1.36, 0.46, -2.81], "Al258": [-0.93, -2.64, -1.09], "O183": [-2.04, 1.79, -1.82], "O254": [0.2, 2.9, -1.39], "O127": [2.19, 2.42, -0.02], "O121": [-2.2, -2.45, 0.16], "As10": [0.86, 0.69, 3.29], "Al197": [-3.36, -1.1, 0.25], "Al187": [1.22, 3.88, -0.36], "Al225": [-3.7, 1.54, -1.35], "Al172": [-1.36, 3.43, -2.19], "O236": [-0.23, -4.49, -0.57], "As9": [-1.87, -2.37, 3.44], "O124": [0.2, 4.7, 0.8], "Al190": [1.47, -4.29, -1.45], "O125": [2.57, -4.4, 0.03], "In5": [2.55, -4.04, 2.1], "In1": [-3.11, -3.97, 1.71], "Al161": [-0.94, 5.8, -0.01], "O119": [-1.79, -5.59, 1.49], "Ga18": [-0.52, -3.77, 5.02], "As12": [0.94, -5.3, 3.73]}, "top, those over 0.1 Å from the start": {"H266": [0.0, 0.0, 0.0], "F263": [0.22, 0.93, 0.01], "O264": [0.58, -1.43, 1.16], "O249": [-0.84, -0.9, -1.55], "H265": [0.7, -2.06, 0.44], "Ga2": [-0.9, -0.86, 2.13], "Al206": [1.56, 1.65, -1.55], "O118": [-2.41, -0.13, 1.34], "Al258": [-0.92, -2.78, -1.08], "O254": [0.21, 3.01, -1.42], "O127": [2.24, 2.53, -0.02], "O121": [-2.22, -2.59, 0.14], "Al197": [-3.29, -1.17, 0.26], "O236": [-0.27, -4.55, -0.68], "As9": [-1.96, -2.52, 3.56], "As12": [0.88, -5.2, 3.66]}, "end, those over 0.1 Å from the start": {"H266": [-1.13, 1.73, -0.18], "F263": [-0.78, 1.79, 0.69], "O264": [0.0, -1.88, 0.86], "O249": [-0.81, -0.78, -1.54], "H265": [0.87, -1.53, 0.65], "Ga2": [-1.02, -0.8, 2.02], "O118": [-2.61, -0.12, 1.37], "O262": [1.02, -2.54, -1.41], "Al258": [-0.79, -2.61, -0.83], "O183": [-1.99, 1.81, -1.71], "O254": [0.26, 2.96, -1.48], "O121": [-2.36, -2.57, 0.13], "As10": [0.82, 0.56, 3.15], "As9": [-1.97, -2.48, 3.55], "As12": [0.84, -5.25, 3.65]}}, "run_times": ["r²SCAN relaxation in our DFT code (262 atoms): 176 s on 16 vCPUs (AMD EPYC).", "r²SCAN single point with a search for lower states in our DFT code, 4 runs (262 to 265 atoms): 114 to 264 s each on 32 vCPUs (AMD EPYC, Intel Xeon).", "sketches of the reaction's routes from a model of springs: 6 s on 2 vCPUs (AMD EPYC).", "searches for saddles and their ends with a learned potential, and not DFT (265 atoms): 65 s on one shared H100.", "search of the reaction's routes with the learned potential PET-MAD (265 atoms): 976 s on 16 vCPUs (AMD EPYC).", "r²SCAN single point in our DFT code, 4 runs (265 atoms): 108 to 150 s each on 16 vCPUs (AMD EPYC 9755, Intel Xeon, Intel Xeon 6975P-C).", "r²SCAN relaxation of a reaction's end in our DFT code, 11 runs (262 to 265 atoms): 178 to 859 s each on 16 vCPUs (AMD EPYC, Intel Xeon, Intel Xeon 6975P-C).", "r²SCAN elastic band in our DFT code (265 atoms): 1,306 s on 32 vCPUs (Intel Xeon).", "r²SCAN single point with a search for lower states in our DFT code (262 atoms): 16 s on one H100.", "HSE06 relaxation in our DFT code (262 atoms): 330 s on 32 vCPUs (AMD EPYC).", "HSE06 single point with a search for lower states in our DFT code (262 atoms): 55 s on one H200.", "HSE06 relaxation of a reaction's end in our DFT code, 2 runs (265 atoms): 559 to 1,037 s each on 32 vCPUs (AMD EPYC 9755, Intel Xeon).", "HSE06 elastic band in our DFT code (265 atoms): 215 s on one H100.", "HSE06 single point with a search for lower states in our DFT code, 4 runs (262 to 265 atoms): 55 to 70 s each on one H100.", "HSE06 relaxation of a reaction's end in our DFT code (262 atoms): 21 s on one H100.", "HISS single point with a search for lower states in our DFT code, 5 runs (262 to 265 atoms): 70 to 86 s each on one H100.", "RPBE single point with a search for lower states in our DFT code, 4 runs (262 to 265 atoms): 92 to 235 s each on 32 vCPUs (AMD EPYC, Intel Xeon).", "RPBE single point with a search for lower states in our DFT code (262 atoms): 14 s on one H100.", "r²SCAN+rVV10 single point with a search for lower states in our DFT code, 4 runs (262 to 265 atoms): 99 to 177 s each on 32 vCPUs (AMD EPYC, Intel Xeon).", "r²SCAN+rVV10 single point with a search for lower states in our DFT code (262 atoms): 15 s on one H100.", "r²SCAN displacements of hydrogen in our DFT code, 3 runs (265 atoms): 432 to 535 s each on 16 vCPUs (AMD EPYC 9755, Intel Xeon 6975P-C)."]}